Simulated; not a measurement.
{"formula": "CaSnO3", "space_group": "Pnma", "property": "the elastic constants, and the bulk, shear and Young's moduli", "method": {"name": "small strains, starting from the crystal as relaxed in r²SCAN+D3", "program": "our DFT code", "run_in": "r²SCAN+D3", "as_run": ["Our DFT code strained the relaxed crystal, in r²SCAN+D3."], "in_general": "The cell is strained slightly along each independent direction, its atoms are relaxed, and the elastic constants are read from the stresses, in the ground state's own method and magnetic order. The moduli are Hill's means for a dense polycrystal at 0 K. They say how a perfect crystal gives at first, and nothing of when it yields or breaks. Our DFT code, VASP or ABINIT gives the forces and stresses, and our own scripts fit the constants to them. Outside our DFT code they also relax the atoms, and they correct VASP's stress for its cutoff."}, "notes": ["Our DFT code strained the relaxed crystal, in r²SCAN+D3."], "structure": {"cell": {"a": 5.669, "b": 7.869, "c": 5.494}, "sites": [["Ca", "4c", 0.0539, 0.25, 0.4857], ["Sn", "4a", 0, 0, 0], ["O", "4c", 0.4614, 0.25, 0.6041], ["O", "8d", 0.2008, 0.5544, 0.6972]], "relaxed_in": "r²SCAN+D3", "starting_structure": "a measured one from the Crystallography Open Database"}, "values": {"bulk_modulus_in_GPa": 170, "shear_modulus_in_GPa": 90, "Young's_modulus_in_GPa": 230}, "notes_on_the_results": {"notes": ["Elastic constants in GPa (atoms relaxed under strains of about 1%, x along a and y in the plane of a and b): C₁₁ = 309, C₁₂ = 105, C₁₃ = 125, C₂₂ = 291, C₂₃ = 103, C₃₃ = 268, C₄₄ = 81.7, C₅₅ = 92.8, C₆₆ = 101.", "A polycrystal, by Hill's mean: bulk modulus 170 GPa, shear modulus 90.4 GPa, Young's modulus 230 GPa, Poisson's ratio 0.27."]}, "run_times": {"this_calculation": ["Our DFT code, r²SCAN+D3 relaxation in a fixed cell for the elastic constants, 7 runs (20 atoms, 72 k-points): from 5 s (2 steps) to 20 s (4 steps) on 16 vCPUs, summing to 80 s."]}}